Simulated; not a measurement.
{"formula": "Bi2GeO5", "space_group": "Cmc2_1", "property": "refractive index and optical absorption", "method": {"name": "r²SCAN by independent particles, moved to HSE06's gap, without excitons, local fields, phonons or spin–orbit coupling", "program": "dft", "known_error": "In our tests on 54 crystals with direct gaps over 1.2 eV, it missed the refractive index measured below the gap by 3% on average, while Abbe numbers were about a quarter too high, and absorption near the edge was often only half the measured."}, "notes": ["If p, d or f levels of Bi form a band edge, spin–orbit coupling mixes them, which can shrink the spread between polarisations.", "The onsets share the error of HSE06's gap. In our tests on 56 compounds of Tl, Pb or Bi, HSE06 without spin–orbit coupling missed the measured gap by 0.5 eV on average, and was usually too wide.", "The remaining notes are on the crystal's structure and ground state.", "With spin–orbit coupling a gap in r²SCAN is usually too narrow, so it needn't be nearer the real one than the gap without."], "caution": "Some of these results are doubtful; see the notes after them.", "structure": {"cell": {"a": 15.722, "b": 5.52, "c": 5.402}, "sites": [["Bi", "8b", 0.1684, 0.2194, 0], ["Ge", "4a", 0, 0.3138, 0.4577], ["O", "4a", 0, 0.4164, 0.7717], ["O", "8b", 0.0959, 0.1682, 0.4064], ["O", "8b", 0.2481, 0.0147, 0.7235]], "relaxed_in": "r²SCAN", "starting_structure": "a calculated one from the Materials Project"}, "values": {"refractive_index_at_long_wavelengths": 2.16, "electronic_permittivity": 4.65, "refractive_index_at_589_nm": 2.22, "refractive_index_at_589_nm_by_polarisation": {"along a": 2.19, "along b": 2.23, "along c": 2.24}, "birefringence_at_long_wavelengths": 0.046, "birefringence_at_589_nm": 0.051, "abbe_number": 25, "onset_of_direct_absorption_at_1_per_μm_eV": 3.92, "onset_above_band_gap_eV": 0.16, "onset_of_direct_absorption_at_10_per_μm_eV": 5.17, "direct_absorption_at_589_nm_per_μm": 0, "efficiency_of_an_ideal_solar_cell_0.5_μm_thick_by_direct_absorption_percent": 0.1}, "ground_state": {"method": "r²SCAN", "program": "dft", "energy_above_hull_meV_per_atom": 8, "magnetic_order": "none"}, "notes_on_the_results": {"notes": ["Every transition is moved up by 0.73 eV, which makes the least direct gap 3.86 eV, as in HSE06. The band gap in HSE06 is 3.76 eV, and without phonons nothing is absorbed between the two.", "The transition across r²SCAN's least direct gap, at Γ, is allowed: its Kane energy 2|p|²/m is 1.3 eV, as a mean over polarisations (3.8 along a, 0.00 along b and 0.00 along c).", "Some polarisation reaches 1 per μm at 3.87 eV, and at 4.62 eV all of them do, a spread of 0.76 eV. By axis, it is first reached at 3.87 eV along a, 4.62 eV along b and 4.20 eV along c.", "Up to 11 eV, the mean ε₂, smoothed, has peaks of 7.7 at 6.3 eV and 6.8 at 8.0 eV.", "Spin–orbit coupling, which is left out, narrows the least direct gap by 0.22 eV, and may move the onsets by as much.", "The remaining notes are on the crystal's structure and ground state.", "Learned potentials relaxed some other structures of this formula and put them higher, and DFT didn't calculate them, so one may still be lower.", "Without spin–orbit coupling, a wide gap in r²SCAN of an oxide of Bi is typically within about 10% of the measured edge of absorption."]}, "run_times": {"this_property": ["HSE06 single point (16 atoms, 24 k-points): 34 s on 16 vCPUs (AMD EPYC).", "r²SCAN single point with independent-particle optics, 2 runs (16 atoms, 75 k-points): 14 s (1 k-point for the optics, 26 empty bands) and 2.4 min (50 empty bands) on 4 vCPUs (AMD EPYC).", "Together these used 20 vCPU-minutes."]}}